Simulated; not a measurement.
{"formula": "RbUCl5", "space_group": "C2/c", "property": "orbital make-up of the electronic states", "method": {"name": "r²SCAN+U (U = 1 eV on uranium), with Löwdin's projections of the states", "program": "dft", "known_error": "We haven't tested it with a U on an f shell, and without a U another choice of orbitals often changes a share by 10 to 60% of itself, and typically moves a centre by 0.1 eV, or by 0.3 for an early metal's d and 0.7 for a metal's p."}, "notes": ["The DFT code projects the states on free atoms' orbitals, made orthogonal by Löwdin's method, and our own script averages over energy, so counts and shares are approximate.", "A shell's centre is the mean energy of the middle 80% of its filled states, over all its element's atoms, and its marks are the means around their 10% and 90% points. Its count includes its share of the bonds, so a formally empty shell has one too.", "Energies are from the valence-band top, and states are counted down to −12 eV, or −17 for Rb 4p, U 6d and Cl 3p. A shell may have gaps between its marks, so its centre is a mean and needn't be a level. Weight in a distant band can pull a mark far out, and the centre too.", "The U lowers the filled states of the shell that it acts on and raises the empty ones, so these figures depend on its size.", "In reality the 5f states of U are much changed by spin–orbit coupling and by correlation, which are left out, so their figures are only a rough guide.", "The shares of the highest filled and the lowest empty state are means over any states that are degenerate with them. Those within 0.3 eV can differ, since a flatter band nearby can outweigh that state.", "The rest of the states lies in shells that aren't named, such as most elements' outer s, or in no orbital, as between the atoms. Most metals' empty p shells aren't projected on, so their neighbours' counts and shares take in part of that weight.", "The d shell of U is wide enough to take in part of the neighbours' states, so its weight in the filled states can be too high.", "These states are calculated without spin–orbit coupling, which would split Rb 4p.", "The remaining notes are on the crystal's structure and ground state.", "The ground state's moments on uranium are the spins alone, without the orbital moments that spin–orbit coupling brings. The real moments on uranium, and their order, may be quite different, or they may vanish.", "In our tests on UO₂, CeO₂ and CeF₃, the gap in r²SCAN+U was about 1 to 3 eV too narrow (against the measured gaps in Chen and Kaltsoyannis, J. Phys. Chem. C 126, 11426, 2022; Lukens et al., Chemical Science, 2023; and Itoh et al., Journal of Luminescence, 2009).", "With spin–orbit coupling a gap in r²SCAN+U is usually too narrow, so it needn't be nearer the real one than the gap without.", "r²SCAN+U can choose the wrong magnetic order, or give one to a crystal that really has none."], "caution": "The crystal's structure or ground state is in some doubt; see the notes after the results.", "structure": {"cell": {"a": 12.138, "b": 8.345, "c": 10.854, "beta": 113.33}, "sites": [["Rb", "4e", 0, 0.4732, 0.25], ["U", "4a", 0, 0, 0], ["Cl", "4e", 0, 0.0621, 0.25], ["Cl", "8f", 0.0899, 0.2863, 1.0142], ["Cl", "8f", 0.2099, 0.123, 0.6175]], "relaxed_in": "r²SCAN+U (U = 1 eV on uranium)", "starting_structure": "a calculated one from the Alexandria database"}, "values": {"filled_shells": {"Rb 4p": {"electrons_per_atom": 6.0, "centre_eV": -9.52, "lower_mark_eV": -9.6, "upper_mark_eV": -9.5}, "U 6d": {"electrons_per_atom": 2.1, "centre_eV": null, "lower_mark_eV": null, "upper_mark_eV": -2.3}, "U 5f": {"electrons_per_atom": 2.8, "centre_eV": -0.66, "lower_mark_eV": -2.2, "upper_mark_eV": 0.0}, "Cl 3p": {"electrons_per_atom": 5.4, "centre_eV": -2.21, "lower_mark_eV": -3.3, "upper_mark_eV": -1.4}}, "shares_within_0.3_eV_of_the_valence_band_top_percent": {"U 5f": 86, "Cl 3p": 13, "the rest": 1}, "shares_within_0.3_eV_of_the_conduction_band_bottom_percent": {"U 5f": 91, "Cl 3p": 8, "the rest": 1}, "shares_of_the_highest_filled_state_percent": {"U 5f": 85, "Cl 3p": 15, "the rest": 1}, "shares_of_the_lowest_empty_state_percent": {"U 5f": 92, "Cl 3p": 7, "the rest": 1}}, "ground_state": {"method": "r²SCAN+U", "program": "dft", "energy_above_hull_meV_per_atom": 27, "magnetic_order": "antiferromagnetic"}, "notes_on_the_results": {"notes": ["Part of U 6d lies far down, among the s bands, which pull its lower mark down to −14.5 eV, and can pull its centre too, which comes out at −5.04 eV, so neither is given as a value.", "The highest energy at which Rb 4p holds most of the states is −9.49 eV, and the next band begins 5.05 eV above that.", "The remaining notes are on the crystal's structure and ground state.", "The crystal's relaxation moved far from the starting structure.", "The electrons with a U may settle in several states, and this is the lowest that a search found in this cell."]}, "run_times": {"this_property": ["r²SCAN+U single point with density of states (14 atoms, 48 k-points, 486-point k-mesh for the density of states, spin-polarised): 4.3 min on 16 vCPUs (Intel Xeon)."]}}